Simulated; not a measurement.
{"formula": "Zr2InC", "space_group": "P6_3/mmc", "property": "the elastic constants, and the bulk, shear and Young's moduli", "method": {"name": "small strains, starting from the crystal as relaxed in LDA", "program": "our DFT code", "run_in": "LDA", "as_run": ["Our DFT code strained the relaxed crystal, in LDA."], "in_general": "The cell is strained slightly along each independent direction, its atoms are relaxed, and the elastic constants are read from the stresses, in the ground state's own method and magnetic order. The moduli are Hill's means for a dense polycrystal at 0 K. They say how a perfect crystal gives at first, and nothing of when it yields or breaks. Our DFT code, VASP or ABINIT gives the forces and stresses, and our own scripts fit the constants to them. Outside our DFT code they also relax the atoms, and they correct VASP's stress for its cutoff."}, "notes": ["Our DFT code strained the relaxed crystal, in LDA."], "values": {"bulk_modulus_in_GPa": 137, "shear_modulus_in_GPa": 91, "Young's_modulus_in_GPa": 223}, "structure": {"cell": {"a": 3.308, "c": 14.781}, "sites": [["Zr", "4f", "1/3", "2/3", 0.5829], ["In", "2c", "1/3", "2/3", 0.25], ["C", "2a", 0, 0, 0]], "relaxed_in": "LDA", "starting_structure": "a calculated one from the Materials Project"}, "notes_on_the_results": {"notes": ["Elastic constants in GPa (atoms relaxed under strains of about 2%, x along a and y in the plane of a and b): C₁₁ = 277, C₁₂ = 73.3, C₁₃ = 72.1, C₃₃ = 244, C₄₄ = 81.2.", "A polycrystal, by Hill's mean: bulk modulus 137 GPa, shear modulus 91.0 GPa, Young's modulus 223 GPa, Poisson's ratio 0.23."]}, "run_times": {"this_calculation": ["Our DFT code, LDA relaxation in a fixed cell for the elastic constants, 4 runs (8 atoms, 2,000 k-points): from 9 s (3 steps) to 64 s (4 steps) on 16 vCPUs (AMD EPYC), summing to 2.5 min."]}}